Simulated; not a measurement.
{"formula": "Y3SnN", "space_group": "Pm-3m", "property": "Mössbauer parameters", "of": {"nucleus": "119Sn"}, "method": {"name": "r²SCAN", "program": "dft", "known_error": "In our tests its isomer shifts missed 27 measured ones by 0.12 mm/s on average, and its splittings were typically a quarter off, and too large for tin(II)."}, "notes": ["The parameters are for atoms at rest. Velocities are for the γ ray of 23.87 keV.", "The isomer shift is against CaSnO₃ or SnO₂, from the density at the nucleus by a straight line that is fitted to the measured shifts of 27 sites. How well it ranks similar crystals hasn't been tested.", "The values leave out spin–orbit coupling."], "structure": {"cell": {"a": 4.791}, "sites": [["Y", "3c", 0, 0.5, 0.5], ["Sn", "1a", 0, 0, 0], ["N", "1b", 0.5, 0.5, 0.5]], "relaxed_in": "r²SCAN", "starting_structure": "a calculated one from the Alexandria database"}, "values": {"sites": {"Sn": {"isomer_shift_mm_per_s": 1.6, "quadrupole_splitting_mm_per_s": 0}}}, "ground_state": {"method": "r²SCAN", "program": "dft", "energy_above_hull_meV_per_atom": 44, "magnetic_order": "none"}, "notes_on_the_results": {"notes": ["By Löwdin's projections, Sn's valence shell holds 1.32 s and 3.26 p electrons. These counts move charge from anions to cations, so they compare only between sites with like neighbours, and to about 0.03 electron. In a few test crystals an s electron was worth about +3.6 mm/s of shift, and a p electron −0.4."]}, "run_times": {"this_property": ["r²SCAN single point with electric field gradients, 2 runs (5 atoms): 8 s (13×13×13 k-mesh) and 12 s (3,456 k-points) on 4 vCPUs (AMD EPYC).", "r²SCAN single point (5 atoms, 864 k-points): 6 s on 4 vCPUs (AMD EPYC).", "Together these used 1.7 vCPU-minutes."]}}